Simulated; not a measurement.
{"series": "The resistivity of foreign atoms on the Ru site 4c (number 1) of Ru2Si", "what_changes": "the foreign element", "about": "These values are gathered from the members' own records, and the series may have further members that aren't given here. A pair of members is compared in the methods that have both. The methods disagree on it if two put it in opposite orders, each by more than any stated margin, and it's otherwise too close to tell if one is within that margin. Signs are counted likewise. A percentage is null where the mean size is within the margin. Agreement between methods doesn't show that they're right.", "quantities": [{"quantity": "the added resistivity in the dilute limit, in µΩ·cm per at.%, as a mean over directions", "methods_and_checks": ["The cold residual resistivity of a lone relaxed defect, by plane-wave PAW DFT, with no spin–orbit coupling. This method passed its lab check on elemental metals. The main method differed from the measured residual resistivities of 67 solutes and vacancies, in 12 elemental metals, by 30% on average, where our limit for passing is 35%. The 6 vacancies were off by a factor of 1.6 on average (5 too high), and the 12 solutes in cobalt by a factor of 1.6 on average (11 too low). The worst was a magnetic solute, too low by a factor of 4.9 in r²SCAN, but within a quarter in three other functionals. The main method differed from 6 less certain values, among them Ru's only two, by a factor of 2.3 on average. We found no measurement for Rh, Ir or a compound."], "members": [{"member": "C bound to a vacancy on the Ru site 4c (number 1)", "r²SCAN": 46.0, "PBEsol": 44.9, "RPBE": 45.9, "LAK": 47.8}, {"member": "N bound to a vacancy on the Ru site 4c (number 1)", "r²SCAN": 51.3, "PBEsol": 50.1, "RPBE": 51.2, "LAK": 53.3}, {"member": "O bound to a vacancy on the Ru site 4c (number 1)", "r²SCAN": 36.0, "PBEsol": 34.7, "RPBE": 35.7, "LAK": 38.5}, {"member": "Cl", "r²SCAN": 45.4, "PBEsol": 43.6, "RPBE": 44.9, "LAK": 48.5}], "agreement": {"margin": 0.1, "all methods": {"on_each_member's_sign": {"agree": 4, "disagree": 0}, "on_each_pair's_order": {"agree": 5, "disagree": 1}}, "PBEsol against r²SCAN": {"on_each_member's_sign": {"agree": 4, "disagree": 0}, "on_each_pair's_order": {"agree": 6, "disagree": 0}, "mean_difference": -1.35, "mean_absolute_difference_as_percent_of_the_mean_size": 3.0, "mean_absolute_difference_in_changes_between_members_as_percent_of_their_mean_size": 4.7}, "RPBE against r²SCAN": {"on_each_member's_sign": {"agree": 4, "disagree": 0}, "on_each_pair's_order": {"agree": 6, "disagree": 0}, "mean_difference": -0.25, "mean_absolute_difference_as_percent_of_the_mean_size": 0.6, "mean_absolute_difference_in_changes_between_members_as_percent_of_their_mean_size": 3.0}, "LAK against r²SCAN": {"on_each_member's_sign": {"agree": 4, "disagree": 0}, "on_each_pair's_order": {"agree": 5, "disagree": 1}, "mean_difference": 2.35, "mean_absolute_difference_as_percent_of_the_mean_size": 5.3, "mean_absolute_difference_in_changes_between_members_as_percent_of_their_mean_size": 9.5}}}]}